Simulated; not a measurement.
{"formula": "La4RuAg3", "space_group": "P4/mmm", "property": "Mössbauer parameters", "of": {"nucleus": "99Ru"}, "method": {"name": "r²SCAN", "program": "dft", "known_error": "These runs use the DFT code's usual PAW data, as the ground state did."}, "notes": ["The parameters are for atoms at rest. Velocities are for the γ ray of 89.4 keV. The coupling is eQVzz, for the excited level's tabulated quadrupole moment Q of +231 mb (Stone, IAEA, INDC(NDS)-0833, 2021).", "The hyperfine field rests on the calculated magnetic order, leaves out its orbital and dipolar parts, which can be as large, and isn't given as a value. In our tests on two oxides, with parallel spins, it was 0.9 and 2.9 times the measured one.", "The isomer shift is against Ru metal, from the density at the nucleus by a straight line that is fitted to the measured shifts of 11 sites. Four of those are complex ions, which we calculated in salts of our own choice. We haven't compared this nucleus's calculated couplings with measured ones.", "The gradients are those of the magnetic state, whose order, uneven filling of the orbitals or slight distortion can give a site a gradient or an asymmetry that the structure's symmetry forbids."], "caution": "Some of these results are doubtful; see the notes after them.", "structure": {"cell": {"a": 3.653, "c": 15.759}, "sites": [["La", "2g", 0, 0, 0.1077], ["La", "2g", 0, 0, 0.3703], ["Ru", "1c", 0.5, 0.5, 0], ["Ag", "1d", 0.5, 0.5, 0.5], ["Ag", "2h", 0.5, 0.5, 0.2437]], "relaxed_in": "r²SCAN", "starting_structure": "a calculated one from the Alexandria database"}, "values": {"sites": {"Ru": {"isomer_shift_mm_per_s": 0.03, "quadrupole_coupling_mm_per_s": 0.11, "Vzz_1e21_V_per_m2": 1.48, "asymmetry": 0, "Vzz_axis": "along c", "contact_hyperfine_field_T": null}}}, "ground_state": {"method": "r²SCAN", "program": "dft", "energy_above_hull_meV_per_atom": 68, "magnetic_order": "antiferromagnetic", "kind_of_order_is_decided_in_this_method": false}, "notes_on_the_results": {"notes": ["At Ru, a coarser mesh of k-points changes the quadrupole coupling by 0.01 mm/s.", "At Ru the calculation gives a contact hyperfine field of size 10.2 T.", "The remaining notes are on the crystal's structure and ground state.", "The magnetic order is undecided, since the lowest states are too close to rank with confidence. DFT often gives a metal weak moments that the real one lacks, so this one's may not be real.", "The ground state leaves out spin–orbit coupling, which is strong on Ru, and can change or remove the moments, and with them the order and any gap."]}, "run_times": {"this_property": ["r²SCAN single point with electric field gradients (16 atoms, 450 k-points, spin-polarised): 3.5 min on 16 vCPUs (Intel Xeon).", "r²SCAN single point with electric field gradients on a coarser k-mesh as a check (16 atoms, 200 k-points, spin-polarised): 3.9 min on 4 vCPUs (Intel Xeon).", "Together these used 71 vCPU-minutes."]}}